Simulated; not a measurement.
{"formula": "Bi6Ti3TeO18", "space_group": "P1", "property": "point defect", "of": {"defect": "Ti vacancy", "site": ["Ti", "1a", 0.3586, 0.0377, 0.7761]}, "method": {"name": "r²SCAN supercell at one k-point, searched from several starting structures in PBEsol, corrected for its size, and set against HSE06's band edges", "program": "VASP 6.6.1, with our DFT code for the band edges and the permittivity, and pydefect 0.10.1 for the correction"}, "notes": ["At a charge of −2 or above, the vacancy's holes can bond the anions around it in many ways. So further starting structures brought those anions together, or moved one towards the empty site. The most promising new structures, if any, were also relaxed in r²SCAN, and count where it finds them clearly lower. A still lower one isn't ruled out."], "values": {"host_band_gap_eV": 3.75, "stable_charges": null, "transition_levels": [{"charges": "+2/+1", "above_valence_band_eV": null, "below_conduction_band_eV": null}, {"charges": "+1/0", "above_valence_band_eV": 0.87, "below_conduction_band_eV": 2.88}, {"charges": "0/-1", "above_valence_band_eV": 1.43, "below_conduction_band_eV": 2.32}, {"charges": "-1/-2", "above_valence_band_eV": 1.49, "below_conduction_band_eV": 2.26}, {"charges": "-2/-4", "above_valence_band_eV": 1.49, "below_conduction_band_eV": 2.25}], "formation_energy_with_fermi_level_at_valence_band_top_eV": {"+2": null, "+1": 3.67, "0": 4.54, "-1": 5.97, "-2": 7.45, "-3": 9.04, "-4": 10.44}, "formation_energy_with_fermi_level_in_mid_gap_eV": 2.94, "growth_for_these_energies": {"favours_the_defect": "most", "chemical_potentials_from_elements_at_0_K_eV": {"Ti": -7.88}, "in_equilibrium_with": ["O₂ gas at 1000 K and 1 bar", "solid Bi₆Te₂O₁₅", "solid Bi₄Ti₃O₁₂ from the Materials Project"]}, "opposite_growth": {"chemical_potentials_from_elements_at_0_K_eV": {"Ti": -7.23}, "in_equilibrium_with": ["solid Bi₄Ti₃O₁₂ from the Materials Project", "solid Bi₂Ti₄O₁₁ from the Materials Project", "solid Bi₂O₂(TeO₃) from the Materials Project"], "adds_to_formation_energy_eV": 0.66}, "unpaired_electrons": {"+2": 0, "+1": 1, "0": 2, "-1": 1, "-2": 0, "-4": 0}}, "structure": {"cell": {"a": 5.355, "b": 5.39, "c": 13.001, "alpha": 90.06, "beta": 101.88, "gamma": 90.17}, "sites": [["Bi", "1a", 0, 0, 0], ["Bi", "1a", 0.069, 0.4882, 0.2043], ["Bi", "1a", 0.2771, 0.4822, 0.6084], ["Bi", "1a", 0.4698, 0.5054, 0.0008], ["Bi", "1a", 0.6044, -0.0001, 0.2019], ["Bi", "1a", 0.7654, 0.0079, 0.6141], ["Ti", "1a", 0.1909, 0.0474, 0.4177], ["Ti", "1a", 0.3586, 0.0377, 0.7761], ["Ti", "1a", 0.8703, 0.5439, 0.7802], ["Te", "1a", 0.6909, 0.5577, 0.4242], ["O", "1a", 0.0495, 0.0741, 0.2794], ["O", "1a", 0.0679, 0.281, 0.7287], ["O", "1a", 0.1135, 0.7778, 0.7322], ["O", "1a", 0.2752, 0.2644, 0.098], ["O", "1a", 0.287, 0.7645, 0.0971], ["O", "1a", 0.3372, 0.0809, 0.5824], ["O", "1a", 0.3895, 0.3635, 0.4119], ["O", "1a", 0.3886, 0.0427, 0.9122], ["O", "1a", 0.4837, 0.8557, 0.4077], ["O", "1a", 0.5686, 0.3401, 0.7514], ["O", "1a", 0.6441, 0.84, 0.7543], ["O", "1a", 0.6802, 0.5479, 0.2782], ["O", "1a", 0.6973, 0.5858, 0.5755], ["O", "1a", 0.7744, 0.2676, 0.0978], ["O", "1a", 0.7858, 0.7655, 0.0991], ["O", "1a", 0.9228, 0.287, 0.4628], ["O", "1a", 0.9734, 0.5407, 0.9157], ["O", "1a", 0.9861, 0.7785, 0.452]], "relaxed_in": "r²SCAN", "starting_structure": "a guess, made by putting other elements into another crystal's structure, and relaxing or resizing it with learned potentials"}, "ground_state": {"method": "r²SCAN", "program": "our DFT code", "energy_above_hull_meV_per_atom": 0, "magnetic_order": "none"}, "notes_on_the_results": {"notes": ["Charges from +4 to −4 were calculated, in a supercell of 112 atoms whose images lie 10.8 Å apart. There, at one mean-value k-point, away from Γ, VASP relaxed 62 defect structures with PBEsol, and then, with r²SCAN, the best at each charge that the defect held. A relaxation stops, often at its first step in the second functional, once it is predicted to gain under 4 meV more in the first or 8 meV in the second, and that gain is counted. One that runs out of steps may have up to 50 meV left. The size correction (after Kumagai and Oba) uses a static permittivity of 50 to 73 by axis. Of three sites it is on the one that is lowest at a charge of −4, by 0.14 and 0.19 eV in PBEsol. Its other charges were started only there, and on another site its levels may differ.", "Aligned by the mean electrostatic potential, HSE06's valence-band top lies 0.53 eV below r²SCAN's, and its conduction-band bottom 0.39 eV above r²SCAN's, whose gap is 2.83 eV with the supercell's settings. These values leave out spin–orbit coupling, which narrows the ground state's gap by 0.03 eV. Unless it is said below, a deep level stays put while those edges move, so its depth changes by that edge's shift.", "The level (−2/−4) takes more than one electron at once, but there the charge −3 lies 0.10 eV higher, so near that a negative U isn't shown.", "At a charge of −4, its 5 nearest O (at first 1.74 to 2.04 Å away) move by 0.1 to 0.4 Å outwards. At a charge of −2, one O atom nearby moves 2.4 Å, and then has 1 O at 1.45 Å. At a charge of −1, with one unpaired electron and 90% of the atoms' spin on two O, one O atom nearby moves 1.1 Å, and then has 1 O at 1.34 Å, while one other O atom moves 0.6 Å. At a charge of 0, with two unpaired electrons and 91% of the atoms' spin on two O, one O atom nearby moves 1.0 Å towards the site, and then has 1 O at 1.23 Å, while one other O atom moves 0.6 Å. At a charge of +1, with one unpaired electron and 67% of the atoms' spin on two O, one O atom nearby moves 1.7 Å, into the empty site, and then has 2 O at 1.35 to 1.39 Å.", "At a charge of −2 the defect can capture an electron from the conduction-band bottom, which frees 2.16 eV. Its luminescence isn't settled, since with the atoms held the charge of −3 didn't stay on the defect, so these numbers are only for information. The atoms then rearrange, by 14.4 amu^½ Å in mass-weighted distance, and give 2.25 eV to phonons, which is more than that, so it gives off no light. Of that relaxation, 0.06 eV is the correction for the cell's size, mostly for the ions' polarisation beyond it. The motion and its forces are only those within the cell. An atom moves by 1.5 Å or more, so that distance is too long if a like site lies nearer. By the forces that set off that motion, the phonons' mean energy is 14 meV, and so the Huang–Rhys factor is 155. The two states' parabolas cross 0.00 eV up, which is the classical barrier to capture without light. Any error in HSE06's gap passes into these energies. This capture is at the level (−2/−3), 1.59 eV above the valence-band top and 2.16 eV below the conduction-band bottom. That isn't among the levels above, since the state at a charge of −3 misses being stable by 0.10 eV where it comes nearest. In that state, with one unpaired electron and 83% of the atoms' spin on one O, its 5 nearest O (at first 1.74 to 2.04 Å away) move by 0.1 to 0.4 Å outwards.", "At a charge of +3, but for the move of the valence-band top to HSE06's, holes are bound hardly more deeply than in the perfect crystal, if at all, and may lie on the host. So that charge isn't counted. The closed shell at a charge of +2 came out unstable beside a stable open one, from whose structure it wasn't started. So a lower form or spin of it may have been missed, and its energy and levels aren't settled. With the Fermi level at the valence-band top, Te on Ti's site and a distant vacancy of Te together cost 2.9 eV less, so there this vacancy may turn into such a pair. Whether a charge more positive than +2 is stable isn't known, since that turns on an energy that this method can't give.", "These numbers aren't settled, and are only for information. The charges that came out stable are +4, +3, +1, 0, −1, −2 and −4. With the Fermi level at the valence-band top, the formation energy came out at 1.62 eV at a charge of +4, 2.28 eV at +3 and 3.27 eV at +2. Counted from the valence-band top, the runs put the level (+4/+3) at 0.66 eV and the level (+3/+1) at 0.69 eV.", "O₂ is taken as no richer than at 1000 K and 1 bar, and all else is at 0 K. With the Fermi level less than 1.14 eV below the conduction-band bottom its energy is below zero, so it would form until it had pushed the Fermi level back.", "The charge −1 is stable by only 0.03 eV, which is within this method's error, so it may not be stable at all. Its structure at a charge of +2 isn't described here, and may differ by bonds that are broken or made. Each charge's spin was chosen at a k-point that splits degenerate levels, and in PBEsol unless another came close there, so a higher one may be the true one. Only the nearest neighbours are listed, so longer bonds may be left out. In such a compound of Bi and Ti, HSE06's gap may be too wide as well as too narrow, and the levels' depths err with it. The edges' error also passes into the formation energies of charged states, and of those with a shallow or localised carrier.", "The remaining notes are on the crystal's structure and ground state.", "Without spin–orbit coupling, a wide gap in r²SCAN of an oxide of Bi is typically within about 10% of the measured edge of absorption."], "on_the_method": {"known_error": "This sort of defect wasn't checked systematically, but donors' levels deeper than 0.1 eV were 0.4 eV from measured ones on average, and anion vacancies' 0.6 eV; formation energies were 0.5 eV off for Schottky and Frenkel pairs, nearly all in halides, and a like calculation of neutral oxygen vacancies was 0.8 eV off."}}, "run_times": {"this_property": ["Our DFT code, r²SCAN single point (28 atoms, 30 k-points): 14 s on 16 vCPUs (AMD EPYC).", "Our DFT code, HSE06 single point with band energies (28 atoms, 30 k-points, bands at 5 k-points): 8.2 min on 16 vCPUs (AMD EPYC).", "Our DFT code, r²SCAN single point with band energies (28 atoms, 60 k-points, bands at 4 k-points): 24 s on 16 vCPUs (AMD EPYC).", "Our DFT code, r²SCAN DFPT Γ-point phonons, permittivity and Born charges with their ground state (28 atoms, 40 k-points, further k-points of its own for the field's response): 3.9 min on 16 vCPUs (AMD EPYC).", "Our DFT code, r²SCAN DFPT Γ-point phonons with their ground state (28 atoms, 168 k-points): 23 min on 16 vCPUs (AMD EPYC).", "pydefect, finite-size charge corrections, 61 runs: 2 to 4 s each on 4 vCPUs, summing to 2.4 min.", "Its runs, timed or not, include those on the perfect crystal, and any on an element, but not those behind its hull of competing phases."]}}